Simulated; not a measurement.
{"formula": "C12H14Br2CuN2", "space_group": "P2_1/c", "property": "magnetic ground state among collinear orders", "method": {"name": "r²SCAN+rVV10", "program": "dft", "known_error": "On insulators without a U in our tests, it told rightly whether a magnet has a net moment or is an antiferromagnet in 124 of 135, missed measured ordered moments by 0.4 μB on average, and gave an order to 9 of 22 that really have none. Its competing phases and elements may have used any of our builds. Put on one zero, their energies agreed within 0.13 meV per atom in nine of ten, but about one magnetic run in fifty ended in another state."}, "notes": ["The moments are spins alone, and a site's is that within a sphere whose radius is about 0.4 of its atom's shortest bond.", "r²SCAN binds monovalent Cu in halides too weakly against divalent Cu and the metal, by 0.3 to 0.5 eV for each Cu atom in our tests against measurement. So it makes the real CuCl, CuBr and CuI unstable, and halides with less Cu too stable.", "Without a U, the gap in r²SCAN+rVV10 of a compound with moments on an open d shell can be several times too narrow."], "caution": "Some of these results are doubtful; see the notes after them.", "structure": {"cell": {"a": 3.959, "b": 14.096, "c": 11.731, "beta": 94.76}, "sites": [["N", "4e", 0.014, 0.1361, 0.0446], ["H", "4e", 0.0262, 0.1015, 0.6368], ["H", "4e", 0.084, 0.0826, 0.3908], ["H", "4e", 0.1978, 0.6055, 0.3054], ["H", "4e", 0.2078, 0.7244, 0.7425], ["H", "4e", 0.2278, 0.1776, 0.8985], ["H", "4e", 0.4022, 0.1627, 0.3576], ["H", "4e", 0.4727, 0.0845, 0.4752], ["Cu", "2a", 0, 0, 0], ["C", "4e", 0.0226, 0.1751, 0.6093], ["C", "4e", 0.1024, 0.6621, 0.3562], ["C", "4e", 0.1052, 0.7439, 0.8219], ["C", "4e", 0.1338, 0.203, 0.9772], ["C", "4e", 0.1462, 0.2013, 0.506], ["C", "4e", 0.2842, 0.1294, 0.4282], ["Br", "4e", 0.3824, 0.5379, 0.6689]], "relaxed_in": "r²SCAN+rVV10", "starting_structure": "a measured one from the Crystallography Open Database"}, "values": {"magnetic_order": "antiferromagnetic", "kind_of_order_is_decided_in_this_method": true, "net_moment_μB_per_formula_unit": 0.0, "site_moments_μB": {"N": [0.05, -0.05], "Cu": [0.56, -0.56], "Br": [0.09, -0.09]}, "list_of_orders": [{"order": "the ground state's order (spins opposed in all of the Cu–Cu pairs at 3.96 Å and none at 9.17 Å)", "energy_meV_per_magnetic_atom": -4.3}, {"order": "spins opposed in all of the Cu–Cu pairs at 3.96 Å and all at 9.17 Å", "energy_meV_per_magnetic_atom": -4.3}, {"order": "spins opposed in all of the Cu–Cu pairs at 3.96 Å and half at 9.17 Å", "energy_meV_per_magnetic_atom": -4.3}, {"order": "parallel spins", "energy_meV_per_magnetic_atom": 0}]}, "ground_state": {"method": "r²SCAN+rVV10", "program": "dft", "energy_above_hull_meV_per_atom": 189}, "notes_on_the_results": {"notes": ["By their coarse meshes of k-points, the list's energies can be several meV off.", "Spins are opposed in all of the Cu–Cu pairs at 3.96 Å. The spins form alternating (100) layers, 3.9 Å apart.", "This is the lowest state found from seven collinear starts. The list's distances and energies, per Cu, are from rougher runs with fewer k-points, on the structure relaxed from parallel spins. With the full k-points, and relaxed only where that promised a gain, this state lies 4.2 meV per Cu below parallel spins. Relaxing this order promised next to no gain, so its structure is the one to which the parallel start relaxed. The list leaves out further states, from +0.1 up."]}}